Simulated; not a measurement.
{"formula": "Sr2HfO4", "space_group": "I4/mmm", "property": "shifts of the vibrations at Γ with pressure", "method": {"name": "harmonic modes at Γ, from force constants by perturbation theory in r²SCAN, in cells with 2% less and more volume, with the shape and atoms relaxed", "program": "The DFT code, with our own scripts for the modes and their slopes", "known_error": "In our tests on 14 insulators without moments, half of 62 measured slopes, all under 10 cm⁻¹ per GPa, were met within 0.4, and nine in ten within 1.1."}, "notes": ["A Grüneisen parameter is −d ln ν/d ln V, and a slope is that times the frequency over the bulk modulus, both at zero pressure and 0 K.", "In our tests, two codes' Grüneisen parameters differed by up to 0.15 for lines above 170 cm⁻¹, and mostly by up to 0.4 for those from 90 to 150, and none under 90 was compared. For a line near 90 cm⁻¹ that pressure softens fast, they were −5.9 and −4.4.", "Polar modes are taken at their transverse frequencies.", "Wavevectors q are in the reciprocal axes of the conventional cell.", "The values leave out spin–orbit coupling.", "The remaining notes are on the crystal's structure and ground state.", "The gap in r²SCAN is typically 20 to 30% too narrow, by our tests."], "caution": "Some of these results are doubtful; see the notes after them.", "structure": {"cell": {"a": 4.09, "c": 12.745}, "sites": [["Sr", "4e", 0, 0, 0.3526], ["Hf", "2a", 0, 0, 0], ["O", "4c", 0, 0.5, 0], ["O", "4e", 0, 0, 0.1643]], "relaxed_in": "r²SCAN", "starting_structure": "a calculated one from the Materials Project"}, "values": {"highest_mode_slope_cm-1_per_GPa": 9.7, "highest_mode_gruneisen_parameter": 2.1, "least_gruneisen_parameter_of_modes_from_50_cm-1": -0.51, "modes": [{"frequency_cm-1": 60, "symmetry": "Eu", "allowed_in": "infrared", "gruneisen_parameter": 7.4, "slope_cm-1_per_GPa": 3.3, "kinetic_energy_and_motion": "O 53%, Sr 40%"}, {"frequency_cm-1": 77, "symmetry": "Eg", "allowed_in": "Raman", "gruneisen_parameter": 5.7, "slope_cm-1_per_GPa": 3.3, "kinetic_energy_and_motion": "Sr 92%"}, {"frequency_cm-1": 154, "symmetry": "Eu", "allowed_in": "infrared", "gruneisen_parameter": 0.9, "slope_cm-1_per_GPa": 1.1, "kinetic_energy_and_motion": "O 59%, Hf 24%, Sr 17%"}, {"frequency_cm-1": 163, "symmetry": "A2u", "allowed_in": "infrared", "gruneisen_parameter": 2.8, "slope_cm-1_per_GPa": 3.4, "kinetic_energy_and_motion": "Sr 56%, Hf 32%"}, {"frequency_cm-1": 205, "symmetry": "A1g", "allowed_in": "Raman", "gruneisen_parameter": 1.85, "slope_cm-1_per_GPa": 2.8, "kinetic_energy_and_motion": "Sr 100%"}, {"frequency_cm-1": 205, "symmetry": "Eu", "allowed_in": "infrared", "gruneisen_parameter": 0.14, "slope_cm-1_per_GPa": 0.2, "kinetic_energy_and_motion": "O 75%, Hf 24%"}, {"frequency_cm-1": 230, "symmetry": "B2u", "allowed_in": "neither Raman nor infrared", "gruneisen_parameter": -0.51, "slope_cm-1_per_GPa": -0.9, "kinetic_energy_and_motion": "O 100%"}, {"frequency_cm-1": 233, "symmetry": "Eg", "allowed_in": "Raman", "gruneisen_parameter": 0.21, "slope_cm-1_per_GPa": 0.4, "kinetic_energy_and_motion": "O 92%"}, {"frequency_cm-1": 284, "symmetry": "A2u", "allowed_in": "infrared", "gruneisen_parameter": 0.05, "slope_cm-1_per_GPa": 0.1, "kinetic_energy_and_motion": "O 75%, Hf 25%"}, {"frequency_cm-1": 489, "symmetry": "A2u", "allowed_in": "infrared", "gruneisen_parameter": 1.59, "slope_cm-1_per_GPa": 5.8, "kinetic_energy_and_motion": "O 98%; stretches Hf–O"}, {"frequency_cm-1": 602, "symmetry": "A1g", "allowed_in": "Raman", "gruneisen_parameter": 1.19, "slope_cm-1_per_GPa": 5.4, "kinetic_energy_and_motion": "O 100%; stretches Hf–O"}, {"frequency_cm-1": 615, "symmetry": "Eu", "allowed_in": "infrared", "gruneisen_parameter": 2.1, "slope_cm-1_per_GPa": 9.7, "kinetic_energy_and_motion": "O 98%; stretches Hf–O"}], "bulk_modulus_GPa": 133, "percent_change_of_axes_for_1_percent_of_volume": {"a": 0.33, "c": 0.34}}, "ground_state": {"method": "r²SCAN", "program": "dft", "energy_above_hull_meV_per_atom": 25, "magnetic_order": "none"}, "notes_on_the_results": {"notes": ["Its harmonic spectrum, by frozen waves, has a mode of 116i cm⁻¹ at q = (1/2, 1/2, 0), so the crystal may distort at 0 K, and all of this is for the undistorted structure.", "The remaining notes are on the crystal's structure and ground state.", "Another structure of this formula, one from the Materials Project in space group P4_2/ncm, lies 13 meV per atom below the crystal."]}, "run_times": {"this_property": ["r²SCAN relaxation in a fixed cell, 5 runs (7 atoms, 400 k-points): from 11 s (1 step) to 21 s (4 steps) on 4 vCPUs (AMD EPYC), summing to 77 s.", "r²SCAN DFPT Γ-point phonons with their ground state, 3 runs (7 atoms, 100 k-points): 41 to 42 s each on 4 vCPUs (Intel Xeon), summing to 2.1 min.", "Together these used 13 vCPU-minutes."]}}